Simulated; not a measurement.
{"formula": "V2Cr8Fe", "space_group": "C2/m", "property": "orbital make-up of the electronic states", "method": {"name": "r²SCAN, with Löwdin's projections of the states", "program": "our DFT code", "known_error": "In our tests on 61 crystals, our DFT code and VASP agreed within 0.05 eV on a centre and 1 point on a share nine times in ten, but another choice of orbitals often changes a share by 10 to 60% of itself, and typically moves a centre by 0.1 eV, or by 0.3 for an early metal's d and 0.7 for a metal's p."}, "notes": ["Our DFT code projects the states on free atoms' orbitals, made orthogonal by Löwdin's method, and our own script averages over energy, so counts and shares are approximate.", "A shell's centre is the mean energy of the middle 80% of its filled states, over all its element's atoms, and its marks are the means around their 10% and 90% points. Its count includes its share of the bonds, so a formally empty shell has one too.", "Energies are from the Fermi level, and states are counted down to −12 eV, or −17 for V 3d and Cr 3d. A shell may have gaps between its marks, so its centre is a mean and needn't be a level. Weight in a distant band can pull a mark far out, and the centre too.", "Densities of states are of both spins, and are converged to about 5%, except beside narrow peaks and in dips. Those at the Fermi level are averaged over about 0.1 eV, so beside a steep edge they take in its tail.", "The rest of the states lies in shells that aren't named, such as most elements' outer s, or in no orbital, as between the atoms. Most metals' empty p shells aren't projected on, so their neighbours' counts and shares take in part of that weight.", "The remaining notes are on the crystal's structure and ground state.", "r²SCAN puts the magnetic metals Cr, Fe and Co too low in energy beside many of their compounds, so one that has been made can seem unstable, most of all where that element is among its competing phases.", "r²SCAN can give a metal moments that are too large, or that the real one lacks, and can choose the wrong order."], "structure": {"cell": {"a": 14.998, "b": 2.954, "c": 6.618, "beta": 105.76}, "sites": [["V", "4i", 0.2734, 0, 0.3624], ["Cr", "4i", 0.0902, 0, 0.4512], ["Cr", "4i", 0.1806, 0, 0.9068], ["Cr", "4i", 0.3629, 0, 0.8212], ["Cr", "4i", 0.4561, 0, 0.2747], ["Fe", "2a", 0, 0, 0]], "relaxed_in": "r²SCAN", "starting_structure": "a calculated one from the Alexandria database"}, "values": {"filled_shells": {"V 3d": {"electrons_per_atom": 3.9, "centre_eV": -1.54, "lower_mark_eV": -3.3, "upper_mark_eV": -0.4}, "Cr 3d": {"electrons_per_atom": 5.1, "centre_eV": -2.3, "lower_mark_eV": -3.8, "upper_mark_eV": -1.0}, "Fe 3d": {"electrons_per_atom": 6.6, "centre_eV": -3.71, "lower_mark_eV": -4.8, "upper_mark_eV": -1.5}}, "states_at_the_fermi_level_per_eV_per_atom": 0.47, "mean_states_per_eV_per_atom_in_ranges_from_the_fermi_level": {"−1.5 to 0 eV": 0.98, "−0.3 to 0 eV": 0.42, "0 to 0.3 eV": 0.56, "0 to 1.5 eV": 0.96}, "shares_at_the_fermi_level_percent": {"Cr 3d": 45, "V 3d": 21, "Fe 3d": 16, "the rest": 19}, "states_at_the_fermi_level_per_eV_per_atom_of_its_element": {"V 3d": 0.54, "Cr 3d": 0.29, "Fe 3d": 0.8}}, "ground_state": {"method": "r²SCAN", "program": "our DFT code", "energy_above_hull_meV_per_atom": 97, "magnetic_order": "antiferromagnetic"}, "notes_on_the_results": {"notes": ["Within 1.5 eV of the Fermi level the density of states, per eV and atom and averaged over about 0.1 eV, is highest (2.07) at the upper end of that range. Within 1.5 eV of the Fermi level it is lowest (0.41) at −0.10 eV."]}, "run_times": {"this_property": ["Our DFT code, r²SCAN single point with density of states (22 atoms, 216 k-points, 1,100-point k-mesh for the density of states, spin-polarised): 4.4 min on 16 vCPUs (AMD EPYC)."]}}